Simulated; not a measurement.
{"formula": "NaAgMoBr6", "space_group": "P-31c", "property": "electric field gradients and quadrupole couplings", "method": {"name": "r²SCAN+U+rVV10 (U = 2.7 eV on Mo)", "program": "dft", "known_error": "In our tests on 74 crystals, none a known magnet or with a U, 83 quadrupole couplings lay typically 10% from the measured ones, but small ones can be far off, and in four salts with nearly degenerate d orbitals Fe's Mössbauer splittings were mostly 1.6 to 3 times too large."}, "notes": ["The gradients are for atoms at rest. Vzz is the tensor's principal value of largest size. A coupling is the size of eQVzz/h, for the isotope's tabulated quadrupole moment Q (Stone, IAEA, INDC(NDS)-0833, 2021).", "The gradients are those of the magnetic state, whose order, uneven filling of the orbitals or slight distortion can give a site a gradient or an asymmetry that the structure's symmetry forbids. Where it makes a site's atoms differ, the largest is given. An NQR line leaves out the hyperfine field of that order, which would split it.", "The remaining notes are on the crystal's structure and ground state.", "r²SCAN+U+rVV10 can choose the wrong magnetic order, or give one to a crystal that really has none."], "caution": "The crystal's structure or ground state is in some doubt; see the notes after the results.", "values": {"sites": {"Na": {"Vzz_1e21_V_per_m2": 0.154, "asymmetry": 0.0, "isotope": "23Na", "quadrupole_coupling_size_MHz": 0.386, "highest_NQR_line_MHz": 0.193}, "Ag": {"Vzz_1e21_V_per_m2": -0.53, "asymmetry": 0.0}, "Mo": {"Vzz_1e21_V_per_m2": 13.1, "asymmetry": 0.0, "isotope": "95Mo", "quadrupole_coupling_size_MHz": 6.99, "highest_NQR_line_MHz": 2.1}, "Br": {"Vzz_1e21_V_per_m2": 28.0, "asymmetry": 0.29, "Vzz_axis": "towards a neighbouring Mo", "isotope": "79Br", "quadrupole_coupling_size_MHz": 209, "highest_NQR_line_MHz": 106}}}, "structure": {"cell": {"a": 6.925, "c": 12.021}, "sites": [["Na", "2c", "1/3", "2/3", 0.25], ["Ag", "2b", 0, 0, 0], ["Mo", "2d", "2/3", "1/3", 0.25], ["Br", "12i", 0.033, 0.3641, 0.6257]], "relaxed_in": "r²SCAN+U+rVV10 (U = 2.7 eV on Mo)", "starting_structure": "a calculated one from the Alexandria database"}, "ground_state": {"method": "r²SCAN+U+rVV10", "program": "dft", "energy_above_hull_meV_per_atom": 79, "magnetic_order": "ferromagnetic"}, "notes_on_the_results": {"notes": ["By Löwdin's projections, Br's p orbital along the axis of Vzz holds 1.65 electrons, and the two across it 1.88 each on average. These counts move charge from anions to cations, so they compare only between sites with like neighbours, and to about 0.03 electron. In our tests such counts followed large changes of a gradient, but not always those of about 10%.", "The remaining notes are on the crystal's structure and ground state.", "The electrons with a U may settle in several states, and this is the lowest that a search found in this cell.", "The gap in r²SCAN+U+rVV10 may be too narrow, but a U on Mo or W can also open a gap in a crystal that is really a metal."]}, "run_times": {"this_property": ["r²SCAN+U+rVV10 single point with electric field gradients (18 atoms, 108 k-points, spin-polarised): 32 s on 16 vCPUs (Intel Xeon).", "r²SCAN+U+rVV10 single point (18 atoms, 108 k-points, spin-polarised): 30 s on 16 vCPUs (Intel Xeon).", "Together these used 17 vCPU-minutes."]}}